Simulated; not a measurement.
{"material": "amorphous SiO₂/largely crystalline HfO₂ with an oxide layer of 75% Pr and 25% Sr", "family": "dipole layers between amorphous silica and largely crystalline hafnia", "design": {"dopant": "Sr", "codopant": "Pr", "share": 75}, "added_cations_1e14_per_cm2": {"Pr": 5.44, "Sr": 1.81}, "method": "Learned potentials made this structure. NEP89 quenched the two films, and PET-MAD relaxed them, and then, with every mass set to 25 u, melted the middle of the stack at 5000 K, held it at 3200 K for 4.5 ps, cooled it to 1400 K in 9 ps and then to 100 K, and relaxed it. r²SCAN in our DFT code at 500 eV (PAW, Γ point, dipole correction) then relaxed it for up to 12 steps, towards 0.12 eV/Å. Atoms tagged 0 stayed where the potentials put them, and those tagged 2 moved as one body. The undoped stacks' and crystalline oxides' values were calculated beforehand in our DFT code, with the same PAW files. A threshold shift is the vacuum step of a blank, which is the same stack with a layer of HfO₂, less this stack's. The learned potential is poor for open 4f shells, so it melted La in place of Pr, and only the DFT relaxation tells the two apart. There Pr is trivalent, with its 4f electrons held in the core, so their levels are left out of the gap.", "check_against_measurements": "This method missed its check: for six elements, differences between mean shifts were 0.32 V off, where 0.25 was allowed and predicting no change gives 0.44. That supports a large change's direction, and not its size. The other quantities are unchecked. No measured shift was compared for Pr. Measured with Sr alone, in other stacks: the most negative of five caps of unknown dose (Kirsch et al., Applied Physics Letters, 2008), whose shifts were 0.25 to 0.6 V in size (Sivasubramani et al., VLSI Symposium 2007).", "limits": "There is no silicon channel, gate metal or fixed charge, and the layer was put at the interface by hand. The potentials have no explicit long-range electrostatics. PET-MAD's energies favour large dipoles more than r²SCAN's do, so it probably exaggerates differences between layers. The slab's free faces can set its gap. The melt's height is fixed by an assumed volume for each oxide, which the added thickness mostly repeats.", "note": "This is one small glass. Its step scatters from glass to glass by 0.6 to 1.2 V, depending on the layer, so only the mean of many is a prediction. A state's shares are as our DFT code divides it among the atoms, and another division would give other shares.", "caution": "Some of these results are doubtful; see the notes after them.", "zero_of_the_shifts": "The blank only adds HfO₂ to HfO₂, which should shift nothing, yet its vacuum step lies 0.26 ± 0.05 V from that of the stack with no layer, for an unknown cause. So the zero of these shifts is unsure by about that much, and those from the blank were mostly more negative than the measured ones.", "threshold_shift_of_all_cells_V": {"mean": -0.801, "standard_error": 0.067, "cells": 128, "mean_from_the_stack_with_no_layer": -0.536}, "r2SCAN": {"vacuum_step_hafnia_less_silica_eV": -0.312, "slab_gap_eV": 3.942, "highest_filled_state_shares": {"O": 0.95, "Si": 0.0, "Hf": 0.03, "Sr": 0.0, "Pr": 0.02}, "lowest_empty_state_shares": {"O": 0.61, "Si": 0.32, "Hf": 0.02, "Sr": 0.03, "Pr": 0.02}, "threshold_shift_V": -0.654, "largest_force_left_eV_per_angstrom": 0.102, "dopants": {"Pr": {"effective_coordination_number": 5.59, "oxygen_bond_angstrom": 2.424, "share_of_its_oxygens_on_Si": 0.36, "share_of_its_oxygens_on_Hf": 0.64}, "Sr": {"effective_coordination_number": 4.62, "oxygen_bond_angstrom": 2.496, "share_of_its_oxygens_on_Si": 0.7, "share_of_its_oxygens_on_Hf": 0.5}}, "Si_O_Si_bridges": 42, "oxygens_on_one_Si": 12, "O_O_bonds": 0}, "HSE06_on_that_structure": {"vacuum_step_hafnia_less_silica_eV": -0.387, "slab_gap_eV": 4.855}, "structure_from_the_learned_potentials": {"cell_angstrom": [10.5, 10.5, 29.0], "elements": "O Si Si Si O O O Si O O O O O O O Si O O Si Si O O Si O O Si O O Si O Si O Si O Si O O O Si O O O O O Si Si O O O Si O O O O Si O O Si O O O O O Si O Si O Si Si Si O O O O Hf O O O Hf Hf O Hf O Hf Hf O O Hf O O O O Hf O O O O Hf Hf O O O Hf O O Hf O O O O Hf O Hf Hf O O Hf Hf Hf O O O O O O O O O Hf O O Hf Hf Hf Hf O O O O Hf O O O O O Sr Pr O Pr Pr O O Pr O O O O O O Pr Sr O Pr", "tags": "0001010110010101001110110111000101111000000100001001010101111010110001011212121111122222121211121222222211212221121212112122121111212212112221111111111111111111111", "positions_angstrom": [[7.743, 0.365, 5.408], [9.655, 6.299, 8.027], [7.18, 1.645, 6.283], [9.562, 7.585, 10.62], [1.966, 5.513, 5.61], [2.892, 3.973, 9.623], [10.245, 7.582, 7.242], [1.534, 8.893, 9.911], [1.228, 10.237, 10.76], [6.762, 8.245, 5.214], [7.498, 1.3, 7.861], [0.029, 8.41, 9.624], [8.402, 5.485, 7.376], [8.904, 0.283, 12.155], [0.429, 5.288, 7.948], [3.962, 1.755, 16.526], [3.124, 0.401, 6.635], [3.268, 7.054, 7.372], [3.97, 7.316, 10.813], [3.121, 3.152, 11.051], [5.341, 7.975, 13.697], [9.973, 4.476, 5.657], [5.123, 9.294, 12.727], [4.667, 8.721, 11.268], [5.882, 6.712, 7.201], [5.399, 6.368, 13.183], [8.254, 8.378, 11.143], [6.545, 10.031, 12.451], [1.796, 0.036, 7.504], [5.55, 1.588, 6.084], [4.544, 6.226, 7.959], [2.425, 7.705, 10.549], [3.195, 3.532, 8.051], [9.061, 6.425, 9.558], [0.317, 3.127, 11.999], [9.49, 4.558, 14.685], [1.902, 3.522, 12.132], [1.057, 1.199, 8.399], [6.973, 10.341, 8.41], [4.412, 6.795, 5.074], [4.245, 4.676, 7.577], [9.366, 8.758, 5.222], [4.045, 2.17, 8.16], [6.863, 5.912, 12.708], [7.913, 9.271, 5.803], [8.308, 4.665, 5.979], [7.144, 5.593, 5.175], [2.264, 9.379, 8.55], [2.75, 1.645, 10.549], [2.872, 6.86, 5.795], [5.365, 10.351, 8.052], [4.68, 6.611, 9.529], [7.734, 9.245, 7.451], [4.302, 10.372, 13.559], [6.051, 6.814, 5.589], [0.157, 2.223, 10.639], [7.751, 3.126, 5.953], [7.789, 9.887, 11.423], [2.746, 0.663, 16.334], [8.396, 1.096, 14.789], [10.385, 7.122, 11.867], [1.903, 3.441, 7.039], [1.565, 6.25, 14.204], [0.908, 4.65, 6.516], [4.218, 6.284, 12.043], [8.71, 1.504, 13.258], [0.64, 10.018, 6.533], [0.274, 8.526, 6.042], [4.538, 0.976, 7.202], [1.276, 1.202, 10.054], [1.712, 7.989, 5.404], [3.605, 2.215, 18.095], [9.242, 7.236, 14.577], [2.084, 5.716, 22.104], [9.832, 2.182, 19.737], [10.057, 2.221, 21.898], [0.794, 5.785, 18.386], [2.084, 9.217, 22.107], [4.873, 2.366, 19.773], [4.657, 5.682, 19.728], [8.735, 3.985, 19.931], [9.842, 5.741, 19.77], [0.587, 8.988, 18.279], [3.55, 9.215, 23.505], [6.214, 0.472, 22.403], [7.33, 2.224, 22.105], [4.802, 5.722, 21.921], [6.214, 7.47, 22.403], [6.029, 4.045, 20.232], [4.845, 0.469, 23.877], [5.329, 0.887, 16.221], [7.66, 3.972, 23.922], [9.847, 9.257, 19.852], [8.872, 2.47, 17.927], [1.608, 3.877, 16.587], [7.327, 9.222, 22.108], [3.538, 7.398, 19.972], [3.55, 2.215, 23.505], [8.807, 2.221, 23.486], [10.099, 7.471, 23.852], [7.659, 0.474, 23.92], [10.055, 5.72, 21.898], [3.549, 5.716, 23.503], [4.802, 9.221, 21.922], [0.734, 7.472, 20.299], [1.566, 0.355, 17.996], [2.402, 7.465, 23.921], [8.706, 0.382, 19.543], [2.402, 3.966, 23.921], [4.845, 7.467, 23.878], [0.97, 0.466, 22.386], [5.819, 8.884, 18.046], [2.059, 7.449, 18.588], [0.97, 3.966, 22.383], [5.496, 0.449, 20.235], [2.402, 0.465, 23.926], [7.382, 3.992, 18.338], [8.807, 5.72, 23.485], [1.98, 4.027, 18.587], [6.035, 5.758, 18.182], [10.1, 3.967, 23.854], [8.694, 7.55, 19.962], [10.097, 0.47, 23.853], [4.845, 3.969, 23.879], [6.038, 7.456, 20.247], [4.803, 2.222, 21.922], [8.555, 5.817, 18.028], [2.241, 7.765, 16.586], [4.734, 9.117, 19.747], [3.292, 5.662, 18.11], [2.085, 2.214, 22.107], [10.343, 5.959, 13.48], [0.969, 7.467, 22.383], [8.806, 9.22, 23.485], [7.288, 7.427, 18.521], [7.329, 5.721, 22.106], [3.51, 3.951, 19.978], [0.714, 3.996, 20.242], [7.66, 7.47, 23.92], [6.214, 3.971, 22.404], [10.055, 9.22, 21.898], [6.286, 2.28, 18.419], [0.733, 0.399, 20.189], [7.334, 3.782, 16.345], [7.284, 10.374, 9.966], [7.622, 4.362, 11.114], [10.171, 2.72, 15.938], [0.897, 2.221, 18.421], [3.012, 5.372, 15.631], [5.377, 2.043, 13.716], [10.248, 2.192, 13.247], [7.544, 2.498, 12.697], [10.395, 8.582, 15.991], [9.918, 4.448, 11.942], [0.106, 0.336, 16.592], [3.106, 9.577, 18.654], [4.006, 2.941, 15.428], [8.414, 8.702, 17.375], [4.536, 3.179, 11.801], [7.492, 0.546, 17.331], [4.182, 9.183, 15.973], [5.118, 5.551, 14.538], [7.573, 5.639, 15.304]]}, "structure_after_r2SCAN": {"cell_angstrom": [10.5, 10.5, 29.0], "elements": "O Si Si Si O O O Si O O O O O O O Si O O Si Si O O Si O O Si O O Si O Si O Si O Si O O O Si O O O O O Si Si O O O Si O O O O Si O O Si O O O O O Si O Si O Si Si Si O O O O Hf O O O Hf Hf O Hf O Hf Hf O O Hf O O O O Hf O O O O Hf Hf O O O Hf O O Hf O O O O Hf O Hf Hf O O Hf Hf Hf O O O O O O O O O Hf O O Hf Hf Hf Hf O O O O Hf O O O O O Sr Pr O Pr Pr O O Pr O O O O O O Pr Sr O Pr", "tags": "0001010110010101001110110111000101111000000100001001010101111010110001011212121111122222121211121222222211212221121212112122121111212212112221111111111111111111111", "positions_angstrom": [[7.743, 0.365, 5.408], [9.655, 6.299, 8.027], [7.18, 1.645, 6.283], [9.533, 7.571, 10.599], [1.966, 5.513, 5.61], [2.885, 3.978, 9.613], [10.245, 7.582, 7.242], [1.496, 8.885, 9.895], [1.253, 10.22, 10.767], [6.762, 8.245, 5.214], [7.498, 1.3, 7.861], [-0.036, 8.466, 9.621], [8.402, 5.485, 7.376], [8.922, 0.168, 12.125], [0.429, 5.288, 7.948], [3.748, 1.636, 16.29], [3.124, 0.401, 6.635], [3.268, 7.054, 7.372], [3.906, 7.317, 10.774], [3.064, 3.176, 11.073], [5.292, 8.08, 13.564], [9.973, 4.476, 5.657], [5.05, 9.371, 12.577], [4.598, 8.745, 11.138], [5.882, 6.712, 7.201], [5.257, 6.452, 13.203], [8.177, 8.298, 11.116], [6.504, 10.05, 12.357], [1.796, 0.036, 7.504], [5.55, 1.588, 6.084], [4.544, 6.226, 7.959], [2.358, 7.65, 10.472], [3.195, 3.532, 8.051], [9.043, 6.432, 9.523], [0.192, 3.104, 11.91], [9.219, 4.423, 14.6], [1.763, 3.551, 12.064], [1.057, 1.199, 8.399], [6.973, 10.341, 8.41], [4.412, 6.795, 5.074], [4.245, 4.676, 7.577], [9.366, 8.758, 5.222], [4.045, 2.17, 8.16], [6.66, 5.804, 12.776], [7.913, 9.271, 5.803], [8.308, 4.665, 5.979], [7.144, 5.593, 5.175], [2.264, 9.379, 8.55], [2.721, 1.669, 10.552], [2.872, 6.86, 5.795], [5.365, 10.351, 8.052], [4.672, 6.578, 9.532], [7.734, 9.245, 7.451], [4.208, 10.459, 13.355], [6.051, 6.814, 5.589], [0.092, 2.16, 10.584], [7.751, 3.126, 5.953], [7.772, 9.824, 11.393], [2.548, 0.527, 16.099], [8.135, 1.083, 14.617], [10.363, 7.056, 11.81], [1.903, 3.441, 7.039], [1.18, 6.253, 14.249], [0.908, 4.65, 6.516], [4.091, 6.338, 12.052], [8.611, 1.452, 13.119], [0.64, 10.018, 6.533], [0.274, 8.526, 6.042], [4.538, 0.976, 7.202], [1.269, 1.183, 10.055], [1.712, 7.989, 5.404], [3.417, 2.055, 17.866], [8.92, 7.14, 14.368], [1.823, 5.537, 21.849], [9.585, 2.014, 19.462], [9.796, 2.042, 21.642], [0.562, 5.61, 18.145], [1.824, 9.038, 21.852], [4.659, 2.17, 19.534], [4.435, 5.51, 19.484], [8.487, 3.792, 19.658], [9.585, 5.547, 19.505], [0.364, 8.804, 18.035], [3.289, 9.036, 23.249], [5.954, 0.293, 22.147], [7.069, 2.045, 21.85], [4.541, 5.542, 21.665], [5.954, 7.291, 22.148], [5.789, 3.878, 19.953], [4.584, 0.29, 23.622], [5.137, 0.784, 15.986], [7.4, 3.793, 23.666], [9.622, 9.078, 19.603], [8.665, 2.348, 17.602], [1.448, 3.696, 16.382], [7.066, 9.043, 21.852], [3.313, 7.231, 19.74], [3.289, 2.036, 23.249], [8.546, 2.042, 23.23], [9.838, 7.292, 23.597], [7.398, 0.294, 23.665], [9.794, 5.541, 21.642], [3.288, 5.536, 23.247], [4.541, 9.042, 21.666], [0.489, 7.305, 20.047], [1.34, 0.167, 17.738], [2.141, 7.286, 23.666], [8.498, 0.208, 19.216], [2.141, 3.787, 23.665], [4.584, 7.288, 23.623], [0.709, 0.287, 22.13], [5.61, 8.758, 17.809], [1.836, 7.278, 18.385], [0.709, 3.786, 22.128], [5.26, 0.264, 20.026], [2.141, 0.286, 23.67], [7.093, 3.776, 18.058], [8.546, 5.54, 23.23], [1.766, 3.847, 18.375], [5.806, 5.615, 17.93], [9.84, 3.788, 23.598], [8.462, 7.374, 19.696], [9.837, 0.291, 23.598], [4.584, 3.79, 23.624], [5.801, 7.29, 19.994], [4.542, 2.043, 21.666], [8.303, 5.622, 17.744], [2.092, 7.624, 16.401], [4.507, 8.958, 19.505], [3.061, 5.493, 17.89], [1.824, 2.035, 21.852], [10.047, 5.841, 13.397], [0.708, 7.288, 22.128], [8.545, 9.041, 23.23], [7.05, 7.279, 18.273], [7.068, 5.542, 21.851], [3.281, 3.778, 19.752], [0.459, 3.81, 19.985], [7.399, 7.291, 23.664], [5.954, 3.792, 22.148], [9.794, 9.041, 21.642], [6.136, 2.007, 18.266], [0.489, 0.218, 19.936], [6.818, 3.57, 16.091], [7.328, 10.362, 9.94], [7.342, 4.318, 11.076], [10.08, 2.547, 15.745], [0.674, 2.033, 18.162], [2.788, 5.286, 15.49], [5.431, 1.996, 13.752], [10.145, 2.153, 13.171], [7.483, 2.4, 12.452], [10.271, 8.342, 15.762], [9.719, 4.366, 11.811], [-0.096, 0.135, 16.296], [2.879, 9.438, 18.44], [3.811, 2.862, 15.239], [8.186, 8.485, 17.068], [4.46, 3.232, 11.847], [7.351, 0.379, 17.017], [4.02, 9.042, 15.762], [4.908, 5.849, 14.647], [7.34, 5.568, 15.28]]}, "notes_on_the_results": {"known_limit": "Where our DFT code holds a lanthanide's 4f shell in the core, it uses pslibrary's PAW files with an added f projector. That projector was set by agreement with VASP, so a repeat in VASP isn't wholly independent. "}, "run_times": ["melt and quench of 2 cells with the learned potential PET-MAD, 64 runs (163 atoms): 2,326 to 5,967 s each on 4 vCPUs (AMD EPYC, Intel Xeon).", "r²SCAN relaxation in our DFT code, 128 runs (163 atoms): 181 to 1,067 s each on 16 vCPUs (AMD EPYC, Intel Xeon).", "HSE06 single point in our DFT code, 4 runs (163 atoms): 485 to 1,467 s each on 16 vCPUs (AMD EPYC, Intel Xeon)."]}